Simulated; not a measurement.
{"formula": "BaGa2Se4", "space_group": "Cccm", "property": "point defect", "of": {"defect": "interstitial Ba"}, "method": {"name": "HSE06 supercell at one k-point, with the atoms held where r²SCAN+rVV10 left them after a search in PBEsol, and corrected for its size", "program": "VASP 6.6.1, with our DFT code for the band gap and the permittivities, and pydefect 0.10.1 for the correction"}, "notes": ["Charges from +2 to 0 were calculated, in a supercell of 56 atoms whose images lie 12.5 Å apart. There, at one mean-value k-point, away from Γ, VASP relaxed four defect structures with PBEsol, and then, with r²SCAN+rVV10, the best at each charge that the defect held. A relaxation stops, often at its first step in the second functional, once it is predicted to gain under 4 meV more in the first or 8 meV in the second, and that gain is counted. One that runs out of steps may have up to 50 meV left. The size correction (after Kumagai and Oba) uses a static permittivity of 8.0 to 10.9 by axis.", "Only its likeliest places were calculated, so a lower one may have been missed. Only the nearest neighbours are listed, so longer bonds may be left out.", "The remaining notes are on the crystal's structure and ground state.", "The gap in r²SCAN+rVV10 is typically 20 to 30% too narrow, by our tests."], "caution": "Some of these results are doubtful; see the notes after them.", "structure": {"cell": {"a": 6.269, "b": 11.285, "c": 11.334}, "sites": [["Ba", "4a", 0, 0, 0.25], ["Ga", "8l", 0.0007, 0.2573, 0], ["Se", "8k", 0.25, 0.25, 0.163], ["Se", "8l", 0.2405, 0.9131, 0]], "relaxed_in": "r²SCAN+rVV10", "starting_structure": "a calculated one from the Materials Project"}, "values": {"host_band_gap_eV": 2.81, "stable_charges": null, "transition_levels": [{"charges": "+2/+1", "above_valence_band_eV": null, "below_conduction_band_eV": null}, {"charges": "+1/0", "above_valence_band_eV": null, "below_conduction_band_eV": null}]}, "ground_state": {"method": "r²SCAN+rVV10", "program": "our DFT code", "energy_above_hull_meV_per_atom": 0, "magnetic_order": "none"}, "notes_on_the_results": {"notes": ["VASP then ran HSE06 on two of the defect's structures and on the perfect cell, with the atoms held. Those are the states that were stable in r²SCAN or might become so, and the hybrid hasn't tested any other charge. The valence-band top is the perfect cell's highest level, moved by r²SCAN's step from its k-point to the true top, and the gap of 2.8 eV is HSE06's by our DFT code.", "As the Fermi level rises through the gap, the defect's charge seems to go from +2 to +1, then 0. (+2/+1) isn't settled: at a charge of +1, the study in r²SCAN, with self-interaction taken out, traps its electron, and the hybrid binds it less than that study does, and by under 0.6 eV if at all, on a structure from that study. (+1/0) isn't settled: at a charge of +1, the study in r²SCAN, with self-interaction taken out, traps its electron, and the hybrid binds it less than that study does, and by under 0.6 eV if at all, on a structure from that study. It isn't known whether the defect can turn negative.", "Counting from the valence-band top, the study from r²SCAN+rVV10's energies, in the same gap, has (+2/+1) at 2.45 eV; (+1/0) not settled. That study's energy at a charge of +1 isn't plain r²SCAN's, whose self-interaction tends to spread a carrier. The trapped electron's energy is taken from its orbital, as calculated in the same structure without that carrier. Not all of that study's levels are settled.", "At a charge of +2, it has 8 Se at 3.32 to 3.37 Å, 2 Ba at 3.77 Å and 4 Ga at 3.93 Å.", "With self-interaction taken out, the study in r²SCAN traps an electron 0.37 eV from the conduction-band bottom, at a charge of +1. Methods can differ by half an eV or more on such a carrier, even on one structure.", "These further numbers aren't settled. A state at a charge of +1 isn't counted, since a carrier is bound less than in r²SCAN with its self-interaction taken out. If it is counted, then by HSE06's own states, at +2 and +1, (+2/+1) lies 0.13 eV below the conduction-band bottom. The energy of so spread an electron depends on the cell. At its one k-point, the perfect crystal's lowest empty level lies 0.41 eV above the conduction-band bottom, and the electron gains up to 0.08 eV by exchange with itself.", "HSE06 often makes so wide a gap too narrow, by a few tenths of an eV or, in the widest, by over 2 eV, so levels may lie further from one edge or both than is given, and one just inside the true gap may be missed."], "on_the_method": {"known_error": "This sort of defect wasn't checked systematically, but donors' levels deeper than 0.1 eV were 0.3 eV from measured ones on average, and anion vacancies' 0.5 eV."}}, "run_times": {"this_property": ["Our DFT code, r²SCAN single point, 2 runs (14 atoms): 8 s (24 k-points) and 24 s (108 k-points) on 4 vCPUs.", "Our DFT code, r²SCAN single point with band energies, 3 runs (14 atoms, 24 k-points): from 9 s (bands at 6 k-points) to 20 s (bands at 50 k-points) on 4 vCPUs, summing to 45 s.", "Our DFT code, HSE06 single point with band energies (14 atoms, 24 k-points, bands at 2 k-points): 2.6 min on 16 vCPUs (Intel Xeon).", "Our DFT code, r²SCAN single point with band energies (14 atoms, 75 k-points, bands at 4 k-points): 24 s on 4 vCPUs (Intel Xeon).", "Our DFT code, r²SCAN DFPT Γ-point phonons, permittivity and Born charges with their ground state (14 atoms, 48 k-points, further k-points of its own for the field's response): 2.1 min on 16 vCPUs (Intel Xeon).", "pydefect, finite-size charge corrections, 9 runs: 2 to 4 s each on 4 vCPUs, summing to 23 s.", "Its runs, timed or not, include those on the perfect crystal, and the semilocal search for the defect's structures."]}}